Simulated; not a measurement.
{"formula": "Fe5Al8", "space_group": "I-43m", "property": "orbital make-up of the electronic states", "method": {"name": "r²SCAN, with Löwdin's projections of the states", "program": "our DFT code", "known_error": "In our tests on 61 crystals, our DFT code and VASP agreed within 0.05 eV on a centre and 1 point on a share nine times in ten, but another choice of orbitals often changes a share by 10 to 60% of itself, and typically moves a centre by 0.1 eV, or by 0.3 for an early metal's d and 0.7 for a metal's p."}, "notes": ["Our DFT code projects the states on free atoms' orbitals, made orthogonal by Löwdin's method, and our own script averages over energy, so counts and shares are approximate.", "A shell's centre is the mean energy of the middle 80% of its filled states, over all its element's atoms, and its marks are the means around their 10% and 90% points. Its count includes its share of the bonds, so a formally empty shell has one too.", "Energies are from the Fermi level, and states are counted down to −12 eV, or −17 for Al 3p. A shell may have gaps between its marks, so its centre is a mean and needn't be a level. Weight in a distant band can pull a mark far out, and the centre too.", "Densities of states are of both spins, and are converged to about 5%, except beside narrow peaks and in dips. Those at the Fermi level are averaged over about 0.1 eV, so beside a steep edge they take in its tail.", "The rest of the states lies in shells that aren't named, such as most elements' outer s, or in no orbital, as between the atoms. Most metals' empty p shells aren't projected on, so their neighbours' counts and shares take in part of that weight.", "The remaining notes are on the crystal's structure and ground state.", "r²SCAN puts the magnetic metals Cr, Fe and Co too low in energy beside many of their compounds, so one that has been made can seem unstable, most of all where that element is among its competing phases.", "r²SCAN can give a metal moments that are too large, or that the real one lacks, and can choose the wrong order."], "structure": {"cell": {"a": 8.81}, "sites": [["Fe", "8c", 0.1687, 0.1687, 0.1687], ["Fe", "12e", 0.3592, 0, 0], ["Al", "8c", 0.3945, 0.3945, 0.3945], ["Al", "24g", 0.1893, 0.1893, 0.4619]], "relaxed_in": "r²SCAN", "starting_structure": "a calculated one from the Materials Project"}, "values": {"filled_shells": {"Fe 3d": {"electrons_per_atom": 6.9, "centre_eV": -2.61, "lower_mark_eV": -4.5, "upper_mark_eV": -0.9}, "Al 3p": {"electrons_per_atom": 2.4, "centre_eV": -4.43, "lower_mark_eV": -8.6, "upper_mark_eV": -1.3}}, "states_at_the_fermi_level_per_eV_per_atom": 0.39, "mean_states_per_eV_per_atom_in_ranges_from_the_fermi_level": {"−1.5 to 0 eV": 0.53, "−0.3 to 0 eV": 0.43, "0 to 0.3 eV": 0.33, "0 to 1.5 eV": 0.6}, "shares_at_the_fermi_level_percent": {"Fe 3d": 64, "Al 3p": 25, "the rest": 11}, "states_at_the_fermi_level_per_eV_per_atom_of_its_element": {"Fe 3d": 0.65, "Al 3p": 0.16}}, "ground_state": {"method": "r²SCAN", "program": "our DFT code", "energy_above_hull_meV_per_atom": 43, "magnetic_order": "antiferromagnetic"}, "notes_on_the_results": {"notes": ["Within 1.5 eV of the Fermi level the density of states, per eV and atom and averaged over about 0.1 eV, is highest (0.94) at +0.75 eV. It stays above half of that from +0.43 to +1.48 eV. Within 1.5 eV of the Fermi level it is lowest (0.27) at −0.30 eV."]}, "run_times": {"this_property": ["Our DFT code, r²SCAN single point with density of states (52 atoms, 4×4×4 k-mesh, 8×8×8 k-mesh for the density of states, spin-polarised): 4.5 min on 16 vCPUs (Intel Xeon)."]}}